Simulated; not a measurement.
{"formula": "Ni2CuB2", "space_group": "P4/mbm", "property": "plasma frequency and Fermi velocity", "method": {"name": "r²SCAN", "program": "The DFT code and BoltzTraP2 26.3.1", "known_error": "In our tests on 28 metals, its plasma frequencies missed the measured ones by 13% in the median and were mostly too high, most of all in the magnets Fe and FeSn, at 1.7 and 2.6 times the measured."}, "notes": ["BoltzTraP2 interpolated the bands from 576 irreducible k-points. The sums over the Fermi surface are at 300 K, without spin–orbit coupling. The plasma frequency is Drude's, unscreened. All electrons are taken to have one mean free path λ, which isn't calculated. Correlations that make electrons heavier are left out."], "values": {"plasma_frequency_eV": 4.86, "rms_fermi_velocity_1e5_m_per_s": 4.97, "resistivity_times_mean_free_path_1e-16_ohm_m2": 10.7, "lowest_plasma_frequency_eV": 4.19, "highest_plasma_frequency_eV": 5.98, "resistivity_times_mean_free_path_along_best_axis_1e-16_ohm_m2": 7.12, "resistivity_times_mean_free_path_along_worst_axis_1e-16_ohm_m2": 14.4}, "structure": {"cell": {"a": 5.565, "c": 2.733}, "sites": [["Ni", "4g", 0.1648, 0.6648, 0], ["Cu", "2b", 0, 0, 0.5], ["B", "4h", 0.3813, 0.8813, 0.5]], "relaxed_in": "r²SCAN", "starting_structure": "a calculated one from the Alexandria database"}, "ground_state": {"method": "r²SCAN", "program": "dft", "energy_above_hull_meV_per_atom": 64, "magnetic_order": "none"}, "notes_on_the_results": {"notes": ["The plasma frequency is 4.19 eV in the ab plane and 5.98 along c, with a root mean square of 4.86. On their own k-mesh, these sums have 0.31 states per eV and atom at the Fermi level.", "The resistivity times λ is 14.4 × 10⁻¹⁶ Ω m² in the ab plane and 7.12 along c, with a harmonic mean of 10.7."]}, "run_times": {"this_property": ["r²SCAN single point with band energies (10 atoms, 504 k-points, bands at 100 k-points): 15 s on 4 vCPUs (AMD EPYC).", "r²SCAN single point with band energies, 4 runs (10 atoms, 504 k-points): from 8 s (bands at 236 k-points) to 11 s (bands at 576 k-points) on 16 vCPUs (AMD EPYC), summing to 35 s.", "BoltzTraP2, band interpolation and Boltzmann transport, 3 runs (10 atoms): from 6 s (4 bands, 100 irreducible k-points) to 8 s (5 bands, 576 irreducible k-points) on 4 vCPUs (AMD EPYC), summing to 21 s.", "Together these used 12 vCPU-minutes."]}}